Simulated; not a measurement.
{"title": "2 Bi (top layer) → Bi₂(g) + a dimer vacancy, at the two atoms of one dimer (bare Bi and bare Bi) on Si(001)-2×1, with its top layer of Bi", "sort": "desorption of a group V dimer", "process": "epitaxy on Si from the vapour, or its doping, pretreatment or contamination", "equation": "2 Bi (top layer) → Bi₂(g) + a dimer vacancy", "surface": "Si(001)-2×1, with its top layer of Bi: rows of dimers, eight to a cell. It is clean. The site is the two atoms of one dimer (Bi and Bi), which are bare.", "series": [{"series": "desorption of a group V dimer, as the reaction changes (crystal: Si; face: (001)-2×1; cover of the other sites: none; site: the two atoms of one dimer; top layers: one whole layer of the element that leaves)", "what_changes": "the reaction", "here": "2 Bi (top layer) → Bi₂(g) + a dimer vacancy, at the two atoms of one dimer (bare Bi and bare Bi)"}, {"series": "desorption of a group V dimer, as the crystal changes (reaction: 2 Bi (top layer) → Bi₂(g) + a dimer vacancy; face: (001)-2×1; cover of the other sites: none; top layers: one whole layer of the element that leaves; at the two atoms of one dimer (bare Bi and bare Bi))", "what_changes": "the crystal", "here": "Si"}, {"series": "desorption of a group V dimer, as the strain changes (reaction: 2 Bi (top layer) → Bi₂(g) + a dimer vacancy; crystal: Si; face: (001)-2×1; cover of the other sites: none; top layers: one whole layer of the element that leaves; at the two atoms of one dimer (bare Bi and bare Bi))", "what_changes": "the strain", "here": "none"}, {"series": "desorption of a group V dimer, as the top layers change (reaction: 2 Bi (top layer) → Bi₂(g) + a dimer vacancy; crystal: Si; face: (001)-2×1; cover of the other sites: none; at the two atoms of one dimer (bare Bi and bare Bi))", "what_changes": "the top layers", "here": "one whole layer of the element that leaves"}], "method": {"slab": "The slab has 7 atomic layers, and was built at the bulk's r²SCAN+rVV10 lattice constants. Its lowest two layers are held, as is the underside's ending of H. The top's reconstruction and cover were chosen, and weren't tested against others. For this record DFT relaxed all but the 64 held atoms of the slab's 144 (Bi₁₆Si₉₆H₃₂), in a periodic cell of 15.37 by 15.37 Å at 90° (2.36 nm²) that is 25 Å high.", "dft": "Plane-wave PAW DFT in our DFT code, with a cutoff of 510 eV (around which the plane waves fade out), the single k-point (0.25, 0.25), Gaussian smearing of 0.02 eV and a dipole correction. Each gas is one molecule in a box, at the same cutoff. Structures were converged on r²SCAN+rVV10's own forces, to 0.03 eV/Å unless a doubt says otherwise, by our optimiser, in which a learned potential only chooses the next point. Each energy is then a single point with a search for lower electronic states, magnetic ones included. The values in HSE06-D3(BJ), rev-vdW-DF2 and RPBE are such single points on r²SCAN+rVV10's structures, and not those methods' own minima or saddles. RPBE has no dispersion term, so can put a state that dispersion binds, as it does a large adsorbed molecule, far too high.", "search": "Paths were searched with the potential PET-MAD (PET-MAD-S 1.6, learned from r²SCAN without spin), with D3(BJ) added. From 1 choice of reacting atoms it relaxed 283 poses with the bonds half made, tried to climb from 1 of them to saddles, and drove the bonds from 30 other starts, and found 25 paths, repeats included. One of the lowest paths was then tried in DFT. A path, or another reaction altogether, may exist.", "zero_point_terms": "They are harmonic, from the vibrations of 16 atoms at and around the reacting bonds, with all the others held. Each is for r²SCAN+rVV10's own states, and needn't suit a method whose value is between others."}, "known_errors": ["This sort of step hasn't been checked against measurements. Where 17 of our saddles' energies from the gas were set against experiments, mostly for small molecules on silicon and metals, r²SCAN+rVV10 was off by 0.38 eV on average (70% of their mean size), and too low in 16. On the same structures the error was 0.30 eV (55%) in rev-vdW-DF2, 0.28 eV (51%) in RPBE.", "In 94 random steps of this kind, a second search with two to four times the tries found a path more than 0.1 eV lower, or one with no barrier, in 6, where barriers averaged 1.0 eV. Six slower ones hadn't ended, and neither search can find a mechanism that wasn't among its routes.", "On our structures, mostly of non-metals, VASP's single points repeated 133 of r²SCAN+rVV10's barriers to 0.008 eV on average (1% of their mean size), and 159 reaction energies to 0.012 eV (1%). A finer k-mesh moved such values by under 0.01 eV on average (under 1%), and by 0.17 eV at most.", "Energies are electronic ones, extrapolated to no smearing, with no zero-point, thermal or entropy terms and no spin–orbit coupling. They hold for this slab and coverage, and the slab's size wasn't varied for this case."], "doubts": ["The two atoms are the first to leave a perfect layer, and leave a vacancy in it. So these values needn't be those that are measured as a whole layer desorbs."], "reacting_bonds": {"where_the_product's_search_began": "the two atoms leave together", "bonds_to_break": ["Bi11–Si23", "Bi11–Si27", "Bi12–Si28", "Bi12–Si24"]}, "outcome": "No path for this step was found, so the barrier is unknown. One search ended thus: “The search hadn't ended after 397 DFT calculations.” The product is the lowest that a separate search with the potential found, relaxed by DFT.", "values": [{"quantity": "barrier", "definition": "No path was found.", "eV": null}, {"quantity": "reaction energy", "definition": "The energy of the products apart less that of the surface before the step. It's negative where the step releases energy. The surface after is the lowest of 3 relaxed forms.", "eV": {"r²SCAN+rVV10": 3.8, "HSE06-D3(BJ)": 4.79, "rev-vdW-DF2": 3.14, "RPBE": 1.85}, "agreement": "The slab's 3 methods with dispersion agree on the sign, and span 1.65 eV, or 43% of r²SCAN+rVV10's value. RPBE, without dispersion, has the same sign as r²SCAN+rVV10.", "zero_point_term_to_add_eV": {"r²SCAN+rVV10": -0.06}}], "notes": ["In rev-vdW-DF2 the atoms' moments differ much from r²SCAN+rVV10's in the leaving gas.", "In RPBE the atoms' moments differ much from r²SCAN+rVV10's in the leaving gas."], "states": {"about": "All of these are r²SCAN+rVV10's, unless a key names another method. An atom's number is its place in the cell, and a bonded neighbour is any atom within about 1.3 times the sum of the covalent radii, which at a saddle can be a mere contact. Energies count from the surface before the step, with any arriving gas far away. Bader's charges are left out where their basins were doubtful, and on a slab with covalent bonds between like atoms, where their signs can mislead. Löwdin's are on another scale, and are too positive by the electrons that their orbitals miss, as their mean shows. Atoms' moments are Hirshfeld's. A slab's gap and edges are those of the whole thin slab at its k-points, surface states and underside included, so they aren't the material's own. Those points omit Γ, so they can overstate even the slab's gap, and serve only to compare states. Where a molecule has no bound empty level, its LUMO is a state of its box. The dipole is the whole cell's, and is positive where its positive end is on top.", "in_order": [{"state": "the surface before the step", "is": "a minimum", "energy_eV": 0.0, "lengths_Å": {"Bi11–Si23": 2.64, "Bi11–Si27": 2.64, "Bi12–Si28": 2.64, "Bi12–Si24": 2.64}, "bonded_neighbours_Å": {"Bi11": "Si23 2.64, Si27 2.64, Bi12 3.12", "Bi12": "Si24 2.64, Si28 2.64, Bi11 3.12", "Si23": "Si39 2.32, Si38 2.36, Bi11 2.64, Bi7 2.64", "Si24": "Si39 2.32, Si40 2.36, Bi12 2.64, Bi8 2.64", "Si27": "Si43 2.32, Si42 2.36, Bi15 2.64, Bi11 2.64", "Si28": "Si43 2.32, Si44 2.36, Bi12 2.64, Bi16 2.64"}, "loewdin_charges_e": {"Bi11": 0.09, "Bi12": 0.09, "Si23": -0.02, "Si24": -0.02, "Si27": -0.02, "Si28": -0.02, "mean of all atoms": 0.04}, "gap_eV": {"r²SCAN+rVV10": 1.26, "HSE06-D3(BJ)": 1.61}, "band_edges_from_the_vacuum_eV": {"r²SCAN+rVV10": {"highest_filled": -4.62, "lowest_empty": -3.36}, "HSE06-D3(BJ)": {"highest_filled": -4.78, "lowest_empty": -3.17}}, "dipole_e_Å": 0.55}, {"state": "the surface after the step", "is": "a minimum", "bonded_neighbours_Å": {"Si23": "Si39 2.35, Si38 2.38, Si27 2.59, Bi7 2.78", "Si24": "Si39 2.36, Si40 2.37, Si28 2.59, Bi8 2.78", "Si27": "Si43 2.36, Si42 2.37, Si23 2.59, Bi15 2.78", "Si28": "Si43 2.35, Si44 2.38, Si24 2.59, Bi16 2.78"}, "loewdin_charges_e": {"Si23": 0.0, "Si24": 0.0, "Si27": 0.0, "Si28": 0.0, "mean of all atoms": 0.04}, "gap_eV": {"r²SCAN+rVV10": 1.13, "HSE06-D3(BJ)": 1.48}, "band_edges_from_the_vacuum_eV": {"r²SCAN+rVV10": {"highest_filled": -4.61, "lowest_empty": -3.48}, "HSE06-D3(BJ)": {"highest_filled": -4.76, "lowest_empty": -3.28}}, "dipole_e_Å": 0.6, "other_bonds_since_the_reactants": "Si23–Si27 and Si24–Si28 formed"}, {"state": "the leaving gas", "is": "a molecule of Bi₂", "bonded_neighbours_Å": {"Bi11": "Bi12 2.66", "Bi12": "Bi11 2.66"}, "loewdin_charges_e": {"Bi11": 0.04, "Bi12": 0.04, "mean of all atoms": 0.04}, "moments_muB": {"molecule": 0.0, "Bi11": 0.87, "Bi12": -0.87}, "homo_lumo_gap_eV": {"r²SCAN+rVV10": 2.53, "HSE06-D3(BJ)": 2.71}}]}, "structures": {"about": "Positions in Å of the reacting groups and the atoms that hold them, with the vacuum along +z. The slab is periodic in its plane, so two bonded atoms may be printed a cell apart. The minima and saddles are r²SCAN+rVV10's.", "the surface before the step": "Bi7 8.05 3.85 15.53; Bi8 11.17 3.84 15.53; Bi11 8.05 7.69 15.53; Bi12 11.17 7.69 15.53; Bi15 8.05 11.53 15.53; Bi16 11.16 11.53 15.53; Si23 7.77 5.77 13.74; Si24 11.45 5.76 13.74; Si27 7.77 9.61 13.74; Si28 11.45 9.61 13.74; Si38 5.77 5.76 12.49; Si39 9.61 5.77 12.32; Si40 13.45 5.77 12.48; Si42 5.77 9.61 12.49; Si43 9.61 9.61 12.32; Si44 13.45 9.61 12.48", "the surface after the step": "Bi7 8.06 4.32 15.47; Bi8 11.16 4.32 15.47; Bi15 8.06 11.05 15.47; Bi16 11.16 11.06 15.47; Si23 7.74 6.39 13.65; Si24 11.48 6.39 13.65; Si27 7.74 8.98 13.65; Si28 11.48 8.98 13.65; Si38 5.77 5.84 12.45; Si39 9.61 5.93 12.29; Si40 13.45 5.84 12.45; Si42 5.77 9.54 12.45; Si43 9.61 9.44 12.29; Si44 13.45 9.54 12.45"}, "run_times": ["relaxations with the learned potential PET-MAD and D3(BJ) (144 atoms): 43 s on 8 vCPUs (Intel Xeon).", "r²SCAN+rVV10 relaxation in our DFT code, with the learned potential PET-MAD choosing the steps, 5 runs (142 to 144 atoms): 57 to 284 s each on 16 vCPUs (AMD EPYC).", "r²SCAN+rVV10 single point in our DFT code, with a search for lower electronic states, 6 runs (142 to 144 atoms): 101 to 596 s each on 16 vCPUs (AMD EPYC).", "search for the step's paths with the learned potential PET-MAD and D3(BJ), 2 runs (144 atoms): 1,290 to 4,348 s each on 16 vCPUs (AMD EPYC).", "r²SCAN+rVV10 search for saddles and their ends in our DFT code, with the learned potential PET-MAD choosing the steps, 2 runs (144 atoms): 29,789 to 54,076 s each on 16 vCPUs (AMD EPYC, Intel Xeon).", "search for the lowest product with the learned potential PET-MAD and D3(BJ) (144 atoms): 221 s on 16 vCPUs (AMD EPYC).", "r²SCAN+rVV10 relaxation of a molecule in our DFT code, with the learned potential PET-MAD choosing the steps, 2 runs (2 atoms): 23 to 37 s each on 8 vCPUs (Intel Xeon).", "r²SCAN+rVV10 single point of a molecule in our DFT code, with a search for lower electronic states, 2 runs (2 atoms): 99 to 129 s each on 8 vCPUs (AMD EPYC, Intel Xeon).", "rev-vdW-DF2 single point of a molecule in our DFT code, with a search for lower electronic states (2 atoms): 21 s on 8 vCPUs (Intel Xeon).", "RPBE single point of a molecule in our DFT code, with a search for lower electronic states (2 atoms): 11 s on 8 vCPUs (Intel Xeon).", "HSE06-D3(BJ) single point of a molecule in our DFT code, with a search for lower electronic states (2 atoms): 21 s on 8 vCPUs (Intel Xeon).", "rev-vdW-DF2 single point in our DFT code, with a search for lower electronic states, 2 runs (142 to 144 atoms): 81 to 108 s each on 16 vCPUs (AMD EPYC).", "RPBE single point in our DFT code, with a search for lower electronic states, 2 runs (142 to 144 atoms): 103 to 106 s each on 16 vCPUs (AMD EPYC).", "HSE06-D3(BJ) single point in our DFT code, with a search for lower electronic states, 2 runs (142 to 144 atoms): 26 to 29 s each on one H200.", "r²SCAN+rVV10 force constants by finite differences in our DFT code, 2 runs (142 to 144 atoms): 1,863 to 2,597 s each on 16 vCPUs (AMD EPYC).", "r²SCAN+rVV10 force constants by finite differences in our DFT code (2 atoms): 105 s on 8 vCPUs (Intel Xeon)."]}